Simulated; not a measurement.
{"formula": "FeRh6Zn", "space_group": "P4/mmm", "property": "magnetic ground state among collinear orders", "method": {"name": "r²SCAN", "program": "dft", "known_error": "On metals of V to Ni other than oxides and halides in our tests, it told rightly whether a magnet has a net moment or is an antiferromagnet in 82 of 96, made strong magnets' net moments 14% too large on average, and gave moments to 13 of 22 that have no magnetic order. Its competing phases and elements may have used any of our builds. Put on one zero, their energies agreed within 0.13 meV per atom in nine of ten, but about one magnetic run in fifty ended in another state."}, "notes": ["The moments are spins alone, and a site's is that within a sphere whose radius is about 0.4 of its atom's shortest bond.", "A label such as Rh1 counts that element's sites, in the structure's order.", "r²SCAN puts the magnetic metals Cr, Fe and Co too low in energy beside many of their compounds, so one that has been made can seem unstable, most of all where that element is among its competing phases.", "Plain r²SCAN's moments in the antiferromagnetic metals that we tested were about right where the measured ones are large, but 1 to 2 μB too high where those are about 2 μB or less. Plain r²SCAN also gives moments, small or large, to many metals that have no magnetic order."], "caution": "Some of these results are doubtful; see the notes after them.", "values": {"magnetic_order": "antiferromagnetic", "kind_of_order_is_decided_in_this_method": true, "net_moment_μB_per_formula_unit": 0.0, "site_moments_μB": {"Fe": [3.34, -3.34], "Rh1": [0.36, -0.36], "Rh3": [0.27, -0.27]}, "list_of_orders": [{"order": "the ground state's order (spins opposed in none of the Fe–Fe pairs at 3.78 Å and all at 7.59 Å)", "energy_meV_per_magnetic_atom": -13.8}, {"order": "parallel spins", "energy_meV_per_magnetic_atom": 0}, {"order": "spins opposed in half of the Fe–Fe pairs at 3.78 Å and all at 7.59 Å", "energy_meV_per_magnetic_atom": 27}, {"order": "spins opposed in half of the Fe–Fe pairs at 3.78 Å and none at 7.59 Å", "energy_meV_per_magnetic_atom": 31}, {"order": "spins opposed in all of the Fe–Fe pairs at 3.78 Å and none at 7.59 Å", "energy_meV_per_magnetic_atom": 201}]}, "structure": {"cell": {"a": 3.784, "c": 7.576}, "sites": [["Fe", "1a", 0, 0, 0], ["Rh", "1c", 0.5, 0.5, 0], ["Rh", "1d", 0.5, 0.5, 0.5], ["Rh", "4i", 0, 0.5, 0.2467], ["Zn", "1b", 0, 0, 0.5]], "relaxed_in": "r²SCAN", "starting_structure": "a calculated one from the Alexandria database"}, "ground_state": {"method": "r²SCAN", "program": "dft", "energy_above_hull_meV_per_atom": 74}, "notes_on_the_results": {"notes": ["By their coarse meshes of k-points, the list's energies can be several meV off.", "Spins are parallel out to 5.35 Å, and opposed in 1/3 of the Fe–Fe pairs at 7.57 Å and in half at 8.47 Å. The spins form alternating (001) layers, 7.6 Å apart.", "This is the lowest state found from eight collinear starts. The list's distances and energies, per Fe, are from rougher runs with fewer k-points, on the structure relaxed from parallel spins. With the two compared states relaxed and with the full k-points, this state lies 9.4 meV per Fe below parallel spins. The list leaves out further states, from +206 up."]}}